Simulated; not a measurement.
{"formula": "SrLaCu4", "space_group": "Pmmm", "property": "plasma frequency and Fermi velocity", "method": {"name": "r²SCAN", "program": "The DFT code and BoltzTraP2 26.3.1", "known_error": "In our tests on 28 metals, its plasma frequencies missed the measured ones by 13% in the median and were mostly too high, most of all in the magnets Fe and FeSn, at 1.7 and 2.6 times the measured."}, "notes": ["BoltzTraP2 interpolated the bands from 680 irreducible k-points. The sums over the Fermi surface are at 300 K, without spin–orbit coupling. The plasma frequency is Drude's, unscreened. All electrons are taken to have one mean free path λ, which isn't calculated. Correlations that make electrons heavier are left out."], "values": {"plasma_frequency_eV": 4.52, "rms_fermi_velocity_1e5_m_per_s": 5.04, "resistivity_times_mean_free_path_1e-16_ohm_m2": 13.3, "lowest_plasma_frequency_eV": 3.91, "highest_plasma_frequency_eV": 4.97, "resistivity_times_mean_free_path_along_best_axis_1e-16_ohm_m2": 11.8, "resistivity_times_mean_free_path_along_worst_axis_1e-16_ohm_m2": 15.8}, "structure": {"cell": {"a": 4.047, "b": 4.28, "c": 7.378}, "sites": [["Sr", "1a", 0, 0, 0], ["La", "1g", 0, 0.5, 0.5], ["Cu", "2s", 0.5, 0, 0.3352], ["Cu", "2t", 0.5, 0.5, 0.17]], "relaxed_in": "r²SCAN", "starting_structure": "a calculated one from the Alexandria database"}, "ground_state": {"method": "r²SCAN", "program": "dft", "energy_above_hull_meV_per_atom": 39, "magnetic_order": "none"}, "notes_on_the_results": {"notes": ["The plasma frequency is 4.97 eV along b, 4.62 along c and 3.91 along a, with a root mean square of 4.52. On their own k-mesh, these sums have 0.66 states per eV and atom at the Fermi level.", "The resistivity times λ is 11.8 × 10⁻¹⁶ Ω m² along b, 13.0 along c and 15.8 along a, with a harmonic mean of 13.3."]}, "run_times": {"this_property": ["r²SCAN single point with band energies (6 atoms, 336 k-points, bands at 115 k-points): 16 s on 4 vCPUs (AMD EPYC).", "r²SCAN single point with band energies, 4 runs (6 atoms, 336 k-points): from 9 s (bands at 276 k-points) to 14 s (bands at 320 k-points) on 16 vCPUs (AMD EPYC), summing to 46 s.", "BoltzTraP2, band interpolation and Boltzmann transport, 3 runs (6 atoms, 5 bands): from 6 s (276 irreducible k-points) to 7 s (115 irreducible k-points) on 4 vCPUs (AMD EPYC), summing to 19 s.", "Together these used 15 vCPU-minutes."]}}